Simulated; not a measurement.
{"formula": "AuSe2Br", "space_group": "Cm", "property": "relaxed structure and formation energy", "method": {"name": "r²SCAN+rVV10", "program": "dft"}, "notes": ["A learned potential took the relaxation's first steps, and DFT finished it. No distortion of lower symmetry was looked for, except any that an order of spins or orbitals brings, so the crystal may be unstable against one.", "The values with spin–orbit coupling rest on a further run, with no atom moved. All the others leave it out.", "The hull is built from a list of measured and predicted phases of these elements, in the same method. Most of those were relaxed by a learned potential and then loosely by DFT, which in a few left the potential's cell as it was.", "In our tests the cohesive energies of 22 transition metals missed by 0.4 eV per atom on average, and a compound carries its elements' errors in proportion.", "A label such as Se1 counts that element's sites, in the structure's order.", "The formation energy is relative to fcc Au, trigonal Se and solid Br₂."], "caution": "Some of these results are doubtful; see the notes after them.", "values": {"formation_energy_eV_per_atom": -0.117, "energy_above_hull_meV_per_atom": 23, "cohesive_energy_eV_per_atom": 2.79, "band_gap_eV": 0.0, "states_at_fermi_level_per_eV_per_atom": 0.04, "unenhanced_sommerfeld_coefficient_mJ_per_K2_per_mol_of_atoms": 0.11, "density_g_per_cm3": 7.2, "volume_Å3_per_atom": 25.08, "magnetic_order": "none", "formation_energy_with_spin_orbit_eV_per_atom": -0.119, "band_gap_with_spin_orbit_eV": 0.0, "states_at_fermi_level_with_spin_orbit_per_eV_per_atom": 0.03, "dimensions_of_bonding": 3, "is_polar": true, "nearest_neighbours_Å": {"Au–Se": 2.51, "Se–Se": 2.52, "Se–Br": 2.79}, "neighbours": {"Au": "4 Se (2 at 2.51 and 2 at 2.53 Å) and 1 Br at 3.14 Å [AuSe₄ square, angles 84 to 96°; 2 more Br at 3.62 Å]", "Se1": "1 Se at 2.52 Å, 2 Au at 2.53 Å and 1 Br at 2.79 Å", "Se2": "2 Au at 2.51 Å and 1 Se at 2.52 Å", "Br": "1 Se at 2.79 Å and 1 Au at 3.14 Å (Se–Br–Au 161°)"}, "shortest_distances_of_other_pairs_Å": {"Au–Au": 3.74}, "lowest_mixture_of_other_formulas": [{"formula": "AuSeBr", "space_group": "Pnma", "share_of_atoms": 0.75, "formation_energy_eV_per_atom": -0.186, "structure_is_from": "the Materials Project"}, {"formula": "Se", "share_of_atoms": 0.25}], "energy_above_that_mixture_meV_per_atom": 23}, "structure": {"cell": {"a": 12.409, "b": 3.737, "c": 4.46, "beta": 104.04}, "sites": [["Au", "2a", 0, 0, 0], ["Se", "2a", 0.4208, 0, 0.6306], ["Se", "2a", 0.5779, 0, 0.3639], ["Br", "2a", 0.244, 0, 0.9149]], "relaxed_in": "r²SCAN+rVV10", "before_relaxation": {"source": "a calculated one from the Open Quantum Materials Database", "space_group": "Cm", "cell": {"a": 12.622, "b": 3.813, "c": 4.486, "beta": 104.65}, "sites": [["Au", "2a", 0, 0, 0], ["Se", "2a", 0.4203, 0, 0.6298], ["Se", "2a", 0.5773, 0, 0.365], ["Br", "2a", 0.2439, 0, 0.8951]]}}, "notes_on_the_results": {"notes": ["The states at the Fermi level are averaged over about 0.1 eV. Its bands overlap so little that this average may be what gives it most of them, so they and the Sommerfeld coefficient are only rough.", "Another structure of this formula, one from Alexandria in space group Cmcm, lies 18 meV per atom below the crystal. That structure has a formation energy of −0.134 eV per atom and 24.3 Å³ per atom, and is listed with 8 atoms in its primitive cell. On its own mesh of k-points, that structure's gap is zero in r²SCAN+rVV10.", "No lower state came from starting with parallel spins.", "It has no gap, as the valence and conduction bands overlap, by at least 0.13 eV.", "With spin–orbit coupling it has no gap, as the valence and conduction bands overlap by at least 0.16 eV. Without it there is none, as they overlap by at least 0.13 eV. The two overlaps come from different k-points, so a change in them needn't all be the coupling's.", "Its bands, in r²SCAN+rVV10, touch or overlap only slightly, and that functional can close a real gap."], "on_the_method": {"known_error": "On compounds with a large volume per atom in our tests, it missed measured formation enthalpies by 0.06 eV per atom and volumes by 1.7% on average. Its competing phases and elements may have used any of our builds. Put on one zero, their energies agreed within 0.13 meV per atom in nine of ten, but about one magnetic run in fifty ended in another state."}}, "run_times": {"relaxation_and_ground_state": ["The learned potential PET-MAD, first guess at the structure, which DFT may not use (4 atoms): 18 s on 4 vCPUs (AMD EPYC).", "r²SCAN+rVV10 single point, 4 runs (4 atoms): from 15 s (100 k-points, spin-polarised) to 30 s (360 k-points, spin-polarised, light settings) on 4 vCPUs (Intel Xeon), summing to 78 s.", "r²SCAN+rVV10 relaxation, 2 runs (4 atoms): 18 s (360 k-points, 9 steps) and 43 s (2,304 k-points, 6 steps) on 16 vCPUs (Intel Xeon).", "r²SCAN+rVV10 single point with band energies, 2 runs (4 atoms, 450 k-points): 11 s (bands at 614 k-points) and 41 s (bands at 2,343 k-points) on 16 vCPUs (Intel Xeon).", "r²SCAN+rVV10 single point with band energies, 2 runs (4 atoms, 450 k-points): 23 s (bands at 13 k-points) and 24 s (bands at 8 k-points) on 4 vCPUs (Intel Xeon).", "r²SCAN+rVV10 single point with density of states (4 atoms, 1,625 k-points): 34 s on 16 vCPUs (Intel Xeon).", "r²SCAN+rVV10+SOC single point with density of states (4 atoms, 1,625 k-points): 85 s on 16 vCPUs (Intel Xeon).", "r²SCAN+rVV10+SOC single point with band energies (4 atoms, 1,625 k-points, bands at 13 k-points): 48 s on 16 vCPUs (Intel Xeon).", "Together these used 84 vCPU-minutes."]}}